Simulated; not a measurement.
{"formula": "NbBr5", "space_group": "P-1", "property": "relaxed structure and ground state", "method": {"name": "revPBE", "program": "dft", "in_general": "The crystal is relaxed with density functional theory in a plane-wave PAW code, using revPBE, a GGA functional, with spin. DFT starts from a learned potential's guess (PET-MAD or PET-OMat) where that lies near the starting structure, and from the starting structure too where the guess goes far. A few collinear magnetic orders are tried wherever a moment survives, and the relaxation keeps the starting symmetry unless such an order lowers it. All this is at 0 K, for perfectly ordered crystals, without zero-point energy, spin–orbit coupling, a Hubbard U or long-range dispersion forces."}, "caution": "Some of these results are doubtful; see the notes after them.", "structure": {"cell": {"a": 8.798, "b": 10.021, "c": 11.2, "alpha": 112.87, "beta": 81.76, "gamma": 120.1}, "sites": [["Nb", "2i", 0.1313, 0.1802, 0.1874], ["Br", "2i", -0.006, 0.7899, 0.5998], ["Br", "2i", -0.0344, 0.6447, 0.8531], ["Br", "2i", 0.1938, 0.0857, 0.9268], ["Br", "2i", 0.202, -0.0301, 0.1915], ["Br", "2i", 0.4385, 0.4018, 0.2373]], "relaxed_in": "revPBE", "starting_structure": "a measured one from the Crystallography Open Database", "before_relaxation": {"space_group": "P-1", "cell": {"a": 6.461, "b": 7.031, "c": 9.584, "alpha": 108.84, "beta": 90.89, "gamma": 116.16}, "sites": [["Nb", "2i", 0.1066, 0.2225, 0.2237], ["Br", "2i", 0.0778, 0.815, 0.5637], ["Br", "2i", 0.1233, 0.6183, 0.8526], ["Br", "2i", 0.2479, 0.1873, 0.9552], ["Br", "2i", 0.3074, 0.0057, 0.2482], ["Br", "2i", 0.4542, 0.5844, 0.3336]]}}, "values": {"volume_Å3_per_atom": 65.46, "density_g_per_cm3": 2.08, "formation_energy_eV_per_atom": -0.923, "band_gap_eV": 1.71, "least_direct_gap_eV": 1.71, "magnetic_order": "none"}, "measured": ["The calculation began from the structure of COD 8102968 (Tragl and Meyer, Zeitschrift für Kristallographie - New Crystal Structures 222, 161, 2007)."], "notes_on_the_results": {"notes": ["Relaxed NbBr₅: space group P-1, 12 atoms in the primitive cell, 65.46 Å³ per atom, 2.08 g/cm³", "Neighbours: Nb has 6 Br at 2.45 to 2.77 Å [NbBr₆ octahedron, uneven bonds, angles 77 to 104°]. Br1 has 1 Nb at 2.45 Å. Br2 has 1 Nb at 2.50 Å. Br3 has 2 Nb at 2.76 and 2.77 Å (103° apart). Br4 has 1 Nb at 2.50 Å. Br5 has 1 Nb at 2.45 Å.", "The strongest bonds, judged by their lengths, form separate Nb₂Br₁₀ groups, and the shortest contact between those is Br–Br at 5.31 Å.", "DFT ends in this structure from a learned potential's guess, which lay near the starting structure.", "Formation energy: −0.923 eV per atom, from bcc Nb (space group Im-3m) and solid Br₂ (space group Cmce).", "Magnetism: no moments survive from a start with parallel spins.", "Band gap (revPBE): 1.71 eV, direct, at the zone-boundary point k = (0, 0.5, 0). The conduction bands are as low at the zone-boundary point k = (0.5, 0, 0), to within 0.01 eV. Here k is in the reciprocal axes of the conventional cell."], "on_the_method": {"caveats": ["Its layers, chains or molecules are all but unbound in this functional, so its volume probably depends on where the relaxation stopped."]}}, "run_times": {"this_calculation": ["revPBE single point (12 atoms, 24 k-points, spin-polarised): 14 s on 4 vCPUs (AMD EPYC).", "revPBE relaxation, 2 runs (12 atoms): 10 s (12 k-points, 2 steps) and 98 s (24 k-points, 24 steps) on 4 vCPUs (AMD EPYC).", "revPBE relaxation (12 atoms, 60 k-points, 2 steps): 23 s on 16 vCPUs (AMD EPYC).", "revPBE single point with band energies, 2 runs (12 atoms, 12 k-points, bands at 68 k-points): 9 to 10 s each on 16 vCPUs (AMD EPYC).", "Together these used 19 vCPU-minutes."]}}